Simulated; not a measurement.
{"formula": "CoAm2(SO4)2(TeO3)2", "space_group": "P-1", "property": "electric field gradients and quadrupole couplings", "method": {"name": "r²SCAN+U (U = 2.3 eV on Co)", "program": "dft", "known_error": "In our tests on 74 crystals, none a known magnet or with a U, 83 quadrupole couplings lay typically 10% from the measured ones, but small ones can be far off, and in four salts with nearly degenerate d orbitals Fe's Mössbauer splittings were mostly 1.6 to 3 times too large."}, "notes": ["The gradients are for atoms at rest. Vzz is the tensor's principal value of largest size. A coupling is the size of eQVzz/h, for the isotope's tabulated quadrupole moment Q (Stone, IAEA, INDC(NDS)-0833, 2021). A site's number counts its element's sites in the structure's order.", "Spin–orbit coupling is left out, which can move the gradients at and beside Am and Te. In our tests it moved some heavy elements' by next to nothing, and Bi's in Bi₂Se₃ by over half.", "The gradients are those of the magnetic state, whose order, uneven filling of the orbitals or slight distortion can give a site a gradient or an asymmetry that the structure's symmetry forbids. Where it makes a site's atoms differ, the largest is given. An NQR line leaves out the hyperfine field of that order, which would split it.", "The remaining notes are on the crystal's structure and ground state.", "Nearly all the compounds of Am from which the hull is built are copies of like elements' compounds, so a missing competing phase is likelier than usual.", "A partly filled 5f shell has several states in r²SCAN, and a calculation can end in one that is up to 0.1 eV per atom above the lowest, with another gap and another ranking of the magnetic orders. In our tests against measurement, r²SCAN bound trivalent americium too weakly, by about 0.8 eV for each Am atom, and tetravalent by 0.4. So it can make americium divalent where it really isn't.", "The ground state's moments on americium are the spins alone, without the orbital moments that spin–orbit coupling brings. In trivalent americium, the usual kind, the orbital moment cancels the spin, so americium may really have no moment.", "r²SCAN puts the filled 5f levels of americium too high and the empty ones too low, so the real gap may be much wider than r²SCAN's, as it was by 1.5 to 2 eV in our tests of three dioxides.", "The ground state's two gaps alone don't show whether spin–orbit coupling has inverted the bands.", "With spin–orbit coupling a gap in r²SCAN+U is usually too narrow, unless the bands are inverted, so it needn't be nearer the real one than the gap without.", "r²SCAN+U can choose the wrong magnetic order, or give one to a crystal that really has none."], "caution": "The crystal's structure or ground state is in some doubt; see the notes after the results.", "structure": {"cell": {"a": 5.361, "b": 8.034, "c": 8.209, "alpha": 63.97, "beta": 72.89, "gamma": 86.17}, "sites": [["Co", "1a", 0, 0, 0], ["Am", "2i", 0.0868, 0.2523, 0.5152], ["Te", "2i", 0.4824, 0.733, 0.1574], ["S", "2i", 0.2259, 0.7549, 0.7543], ["O", "2i", 0.0791, 0.6009, 0.7616], ["O", "2i", 0.1191, 0.7794, 0.9286], ["O", "2i", 0.1925, 0.9236, 0.5857], ["O", "2i", 0.2536, 0.922, 0.1636], ["O", "2i", 0.2597, 0.5654, 0.3934], ["O", "2i", 0.278, 0.1894, 0.7576], ["O", "2i", 0.5041, 0.7188, 0.7296]], "relaxed_in": "r²SCAN+U (U = 2.3 eV on Co)", "starting_structure": "a guess, made by putting other elements into another crystal's structure, with its cell estimated from like compounds, by learned potentials and a fit to DFT's volumes"}, "values": {"sites": {"Co": {"Vzz_1e21_V_per_m2": 10.1, "asymmetry": 0.45, "Vzz_axis": "at 65° to its shortest bond (to O)", "isotope": "59Co", "quadrupole_coupling_size_MHz": 103, "highest_NQR_line_MHz": 21.6}, "Am": {"Vzz_1e21_V_per_m2": null}, "Te": {"Vzz_1e21_V_per_m2": -48.0, "asymmetry": 0.12}, "S": {"Vzz_1e21_V_per_m2": 1.68, "asymmetry": 0.33, "isotope": "33S", "quadrupole_coupling_size_MHz": 2.82, "highest_NQR_line_MHz": 1.43}, "O1": {"Vzz_1e21_V_per_m2": 12.7, "asymmetry": 0.16, "isotope": "17O", "quadrupole_coupling_size_MHz": 7.89, "highest_NQR_line_MHz": 2.35}, "O2": {"Vzz_1e21_V_per_m2": 13.7, "asymmetry": 0.12, "isotope": "17O", "quadrupole_coupling_size_MHz": 8.48, "highest_NQR_line_MHz": 2.54}, "O3": {"Vzz_1e21_V_per_m2": 13.1, "asymmetry": 0.17, "isotope": "17O", "quadrupole_coupling_size_MHz": 8.11, "highest_NQR_line_MHz": 2.42}, "O4": {"Vzz_1e21_V_per_m2": 10.3, "asymmetry": 0.13, "isotope": "17O", "quadrupole_coupling_size_MHz": 6.36, "highest_NQR_line_MHz": 1.9}, "O5": {"Vzz_1e21_V_per_m2": 9.94, "asymmetry": 0.03, "isotope": "17O", "quadrupole_coupling_size_MHz": 6.16, "highest_NQR_line_MHz": 1.85}, "O6": {"Vzz_1e21_V_per_m2": 10.2, "asymmetry": 0.49, "isotope": "17O", "quadrupole_coupling_size_MHz": 6.3, "highest_NQR_line_MHz": 1.81}, "O7": {"Vzz_1e21_V_per_m2": 13.5, "asymmetry": 0.09, "isotope": "17O", "quadrupole_coupling_size_MHz": 8.35, "highest_NQR_line_MHz": 2.5}}}, "ground_state": {"method": "r²SCAN+U", "program": "dft", "energy_above_hull_meV_per_atom": 0, "magnetic_order": "ferrimagnetic", "kind_of_order_is_decided_in_this_method": false}, "notes_on_the_results": {"notes": ["In 10²¹ V/m², Vzz comes out as +13.2 (asymmetry 0.44) at Am. That isn't given as a value, since the f shell may be partly filled, and this calculation can't be relied on for which of its orbitals are filled.", "By Löwdin's projections, Co's d orbitals hold 7.22 electrons, and dxy + dx²−y² − (dxz + dyz)/2 − dz² is +0.38, with z along the axis of Vzz. These counts move charge from anions to cations, so they compare only between sites with like neighbours, and to about 0.03 electron. A positive imbalance makes Vzz more positive, but uneven p orbitals, which aren't counted, often outweigh it.", "The remaining notes are on the crystal's structure and ground state.", "The magnetic order is undecided, since the lowest states are too close to rank with confidence.", "The gap depends on the order: in r²SCAN+U and on the same k-points, another state, with opposed spins and no net moment, has a gap that is 0.09 eV wider.", "The electrons with a U may settle in several states, and this is the lowest that a search found in this cell."]}, "run_times": {"this_property": ["r²SCAN+U single point with electric field gradients (21 atoms, 144 k-points, spin-polarised): 2.4 min on 16 vCPUs (Intel Xeon).", "r²SCAN+U single point (21 atoms, 144 k-points, spin-polarised): 2.1 min on 16 vCPUs (Intel Xeon).", "Together these used 72 vCPU-minutes."]}}